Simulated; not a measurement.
{"formula": "Ru5Si3", "space_group": "Cm", "property": "magnetic ground state among collinear orders", "method": {"name": "r²SCAN", "program": "dft", "known_error": "On metals with no moment on V to Ni or in an f shell in our tests, it told rightly whether a magnet has a net moment or is an antiferromagnet in 4 of 7, gave moments to 7 of 18 that have no magnetic order, and made weak magnets' moments several times too large. Its competing phases and elements may have used any of our builds. Put on one zero, their energies agreed within 0.13 meV per atom in nine of ten, but about one magnetic run in fifty ended in another state."}, "notes": ["The moments are spins alone, and a site's is that within a sphere whose radius is about 0.4 of its atom's shortest bond.", "A label such as Ru1 counts that element's sites, in the structure's order."], "caution": "Some of these results are doubtful; see the notes after them.", "values": {"magnetic_order": "ferromagnetic", "kind_of_order_is_decided_in_this_method": false, "net_moment_μB_per_formula_unit": 0.18, "magnetisation_T": 0.02, "site_moments_μB": {"Ru1": 0.19, "Ru2": 0.16}, "spin_polarisation_at_fermi_level_percent": -6, "list_of_orders": [{"order": "parallel spins", "energy_meV_per_magnetic_atom": 0}, {"order": "spins opposed in all of the Ru1–Ru2 pairs at 6.16 Å and all at 6.48 Å", "energy_meV_per_magnetic_atom": 0.1}, {"order": "spins opposed in all of the Ru1–Ru2 pairs at 6.16 Å and none at 6.48 Å", "energy_meV_per_magnetic_atom": 0.2}, {"order": "spins opposed in none of the Ru1–Ru2 pairs at 6.16 Å and all at 6.48 Å", "energy_meV_per_magnetic_atom": 0.3}]}, "structure": {"cell": {"a": 5.013, "b": 12.946, "c": 6.924, "beta": 110.39}, "sites": [["Ru", "2a", 0, 0, 0], ["Ru", "2a", 0.4729, 0, 0.9493], ["Ru", "4b", 0.052, 0.1796, 0.7567], ["Ru", "4b", 0.269, 0.1849, 0.1758], ["Ru", "4b", 0.3413, 0.3963, 0.3267], ["Ru", "4b", 0.4743, 0.1061, 0.5976], ["Si", "2a", 0.0569, 0, 0.6377], ["Si", "2a", 0.4086, 0, 0.297], ["Si", "4b", 0.1688, 0.25, 0.4657], ["Si", "4b", 0.2311, 0.3366, 0.9641]], "relaxed_in": "r²SCAN", "starting_structure": "a calculated one from the Alexandria database"}, "ground_state": {"method": "r²SCAN", "program": "dft", "energy_above_hull_meV_per_atom": 79}, "notes_on_the_results": {"notes": ["By their coarse meshes of k-points, the list's energies can be several meV off.", "The polarisation is averaged over about 0.1 eV, and is negative since it favours the minority spin.", "Another structure of this formula, one from the Materials Project in space group Pbam, lies 41 meV per atom below the crystal.", "The magnetic order is undecided, since the lowest states are too close to rank with confidence. The values are for one of them. DFT often gives a metal weak moments that the real one lacks, so this one's may not be real.", "This is the lowest state found from 13 collinear starts. The list's distances and energies, per magnetic atom, are from rougher runs with fewer k-points, on the structure relaxed from parallel spins. With the full k-points, and relaxed only where that promised a gain, the best other state lies within 0.1 meV per magnetic atom of it. The list leaves out the state without moments, which lies at +1.1. The atoms that count as magnetic here are 1/5 of the Ru."]}}